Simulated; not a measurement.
{"formula": "TlO(OH)", "space_group": "Pmn2_1", "property": "orbital make-up of the electronic states", "method": {"name": "r²SCAN, with Löwdin's projections of the states", "program": "our DFT code", "known_error": "In our tests on 61 crystals, our DFT code and VASP agreed within 0.05 eV on a centre and 1 point on a share nine times in ten, but another choice of orbitals often changes a share by 10 to 60% of itself, and typically moves a centre by 0.1 eV, or by 0.3 for an early metal's d and 0.7 for a metal's p."}, "notes": ["Our DFT code projects the states on free atoms' orbitals, made orthogonal by Löwdin's method, and our own script averages over energy, so counts and shares are approximate.", "A shell's centre is the mean energy of the middle 80% of its filled states, over all its element's atoms, and its marks are the means around their 10% and 90% points. Its count includes its share of the bonds, so a formally empty shell has one too.", "What a shell has below the lowest energy that is counted, as in the 2s bands of N, O and F, is left out, so its count can be short.", "Energies are from the valence-band top, and states are counted down to −12 eV, or −17 for Tl 6s. A shell may have gaps between its marks, so its centre is a mean and needn't be a level. Weight in a distant band can pull a mark far out, and the centre too.", "The shares of the highest filled and the lowest empty state are means over any states that are degenerate with them. Those within 0.3 eV can differ, since a flatter band nearby can outweigh that state.", "The rest of the states lies in shells that aren't named, such as most elements' outer s, or in no orbital, as between the atoms.", "These states are calculated without spin–orbit coupling, which would split Tl 6p."], "caution": "The crystal's structure or ground state is in some doubt; see the notes after the results.", "structure": {"cell": {"a": 3.448, "b": 4.735, "c": 5.537}, "sites": [["Tl", "2a", 0, 0.2215, 0], ["O", "2a", 0, 0.0297, 0.3699], ["O", "2a", 0, 0.4855, 0.6372], ["H", "2a", 0, 0.316, 0.5261]], "relaxed_in": "r²SCAN", "starting_structure": "a calculated one, made by putting other elements into a structure from the Materials Project or the Crystallography Open Database and relaxing it with the learned potential PET-OMat"}, "values": {"filled_shells": {"Tl 6s": {"electrons_per_atom": 0.8, "centre_eV": -5.09, "lower_mark_eV": -6.1, "upper_mark_eV": -3.4}, "Tl 6p": {"electrons_per_atom": 0.7, "centre_eV": -2.78, "lower_mark_eV": -6.1, "upper_mark_eV": -1.1}, "O 2p": {"electrons_per_atom": 4.9, "centre_eV": -2.35, "lower_mark_eV": -6.1, "upper_mark_eV": -0.3}, "H 1s": {"electrons_per_atom": 0.3, "centre_eV": -5.38, "lower_mark_eV": -7.4, "upper_mark_eV": -3.9}}, "shares_within_0.3_eV_of_the_valence_band_top_percent": {"O 2p": 91, "Tl 6p": 1, "the rest": 8}, "shares_within_0.3_eV_of_the_conduction_band_bottom_percent": {"Tl 6s": 41, "O 2p": 33, "H 1s": 5, "Tl 6p": 2, "the rest": 19}, "shares_of_the_highest_filled_state_percent": {"O 2p": 90, "Tl 6s": 1, "the rest": 9}, "shares_of_the_lowest_empty_state_percent": {"Tl 6s": 40, "O 2p": 33, "H 1s": 6, "the rest": 20}}, "ground_state": {"method": "r²SCAN", "program": "our DFT code", "energy_above_hull_meV_per_atom": 0, "magnetic_order": "none"}, "notes_on_the_results": {"notes": ["The remaining notes are on the crystal's structure and ground state.", "In r²SCAN, a gap as narrow as this crystal's is often half the real one, or less."]}, "run_times": {"this_property": ["Our DFT code, r²SCAN single point with density of states (8 atoms, 324 k-points, 1,920-point k-mesh for the density of states): 28 s on 16 vCPUs (Intel Xeon)."]}}